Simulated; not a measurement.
{"formula": "CdGeP2", "space_group": "I-42d", "property": "point defect", "of": {"defect": "Er on Cd's site"}, "method": {"name": "HSE06 supercell at one k-point, with the atoms held where r²SCAN left them after a search in PBEsol, and corrected for its size, with the 4f electrons of Er held in the core, as many as Er³⁺ has", "program": "VASP 6.6.1, with our DFT code for the band gap and the permittivities, and pydefect 0.10.1 for the correction", "known_error": "This sort of defect wasn't checked systematically, but donors' levels deeper than 0.1 eV were 0.3 eV from measured ones on average, and anion vacancies' 0.5 eV; any level at which the 4f shell of Er gains or loses an electron is missing, and so is any charge that needs one."}, "notes": ["Charges from +1 to −3 were calculated, in a supercell of 48 atoms whose images lie 10.6 Å apart. There, at one mean-value k-point, away from Γ, VASP relaxed 20 defect structures with PBEsol, and then, with r²SCAN, the best at each charge that the defect held. A relaxation stops, often at its first step in the second functional, once it is predicted to gain under 4 meV more in the first or 8 meV in the second, and that gain is counted. One that runs out of steps may have up to 50 meV left. The size correction (after Kumagai and Oba) uses a static permittivity of 13.2 to 13.3 by axis.", "The remaining notes are on the crystal's structure and ground state.", "The gap in r²SCAN is typically 20 to 30% too narrow, by our tests."], "caution": "Some of these results are doubtful; see the notes after them.", "values": {"stable_charges": null, "transition_levels": null}, "structure": {"cell": {"a": 5.76, "c": 10.828}, "sites": [["Cd", "4a", 0, 0, 0], ["Ge", "4b", 0, 0, 0.5], ["P", "8d", 0.2834, 0.25, 0.125]], "relaxed_in": "r²SCAN", "starting_structure": "a measured one from the Crystallography Open Database"}, "ground_state": {"method": "r²SCAN", "program": "our DFT code", "energy_above_hull_meV_per_atom": 0, "magnetic_order": "none"}, "notes_on_the_results": {"notes": ["VASP then ran HSE06 on four of the defect's structures and on the perfect cell, with the atoms held. Those are the states that were stable in r²SCAN or might become so, and the hybrid hasn't tested any other charge. The valence-band top is the perfect cell's highest level, moved by r²SCAN's step from its k-point to the true top, and the gap of 1.7 eV is HSE06's by our DFT code.", "Its levels in HSE06 aren't settled, since not every run finished soundly.", "Counting from the valence-band top, the study from r²SCAN's energies, in the same gap, has (+1/0) at 1.62 eV.", "These further numbers aren't settled. By HSE06's own states, at +1, 0 and −1, (+1/0) lies 0.04 eV inside the conduction band, and the charge is +1 throughout the gap."]}, "run_times": {"this_property": ["Our DFT code, r²SCAN single point (8 atoms, 75 k-points): 7 s on 4 vCPUs (Intel Xeon).", "Our DFT code, HSE06 single point with band energies (8 atoms, 75 k-points, bands at 3 k-points): 31 s on 16 vCPUs (AMD EPYC).", "Our DFT code, r²SCAN single point with band energies (8 atoms, 5×5×5 k-mesh, bands at 4 k-points): 11 s on 4 vCPUs (Intel Xeon).", "Our DFT code, r²SCAN DFPT Γ-point phonons, permittivity and Born charges with their ground state (8 atoms, 147 k-points, 256-point k-mesh for the field's response in a reduced basis): 2.2 min on 16 vCPUs (AMD EPYC).", "Our DFT code, r²SCAN DFPT permittivity and Born charges with their ground state (8 atoms, 600 k-points, 1,152-point non-uniform k-mesh for the field's response in a reduced basis): 15 min on 16 vCPUs (Intel Xeon).", "pydefect, finite-size charge corrections, 26 runs: 1 to 3 s each on 4 vCPUs, summing to 53 s.", "Its runs, timed or not, include those on the perfect crystal, and the semilocal search for the defect's structures."]}}